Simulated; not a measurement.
{"formula": "Zr10CrSb4As", "space_group": "I422", "property": "altermagnetism and spin splitting", "method": {"name": "r²SCAN", "program": "dft", "known_error": "Its classing of a given order agreed with a second analysis for all 137 antiferromagnets in our tests, so it is as sure as the calculated order and structure."}, "notes": ["The values leave out spin–orbit coupling.", "The remaining notes are on the crystal's structure and ground state.", "r²SCAN puts the magnetic metals Cr, Fe and Co too low in energy beside many of their compounds, so one that has been made can seem unstable, most of all where that element is among its competing phases.", "r²SCAN can give a metal moments that are too large, or that the real one lacks, and can choose the wrong order."], "structure": {"cell": {"a": 11.122, "c": 5.515}, "sites": [["Zr", "4c", 0, 0.5, 0], ["Zr", "16k", 0.0757, 0.2113, 0.7532], ["Cr", "2a", 0, 0, 0], ["Sb", "8j", 0.3367, 0.8367, 0.25], ["As", "2b", 0, 0, 0.5]], "relaxed_in": "r²SCAN", "starting_structure": "a calculated one, made by putting other elements into a structure from the Materials Project or the Crystallography Open Database and relaxing it with the learned potential PET-OMat"}, "values": {"is_altermagnet": false, "largest_spin_moment_within_a_sphere_μB": 2.83}, "ground_state": {"method": "r²SCAN", "program": "dft", "energy_above_hull_meV_per_atom": 31, "magnetic_order": "antiferromagnetic"}, "notes_on_the_results": {"notes": ["In the calculated order, spins are parallel out to 5.52 Å, and opposed in all of the Cr–Cr pairs at 8.33 Å and in none at 11.03 Å. The real crystal's pattern can be another.", "It isn't an altermagnet, since a translation takes one spin's atoms to the other's, which makes the two spins' bands the same at every k-point. None of the orders that were searched is one."]}}